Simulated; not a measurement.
{"material": "amorphous Ge₃₁Sb₂₇Te₂₅S₁₇", "family": "selector and phase-change alloys", "design": {"base": "Ge", "second": "Sb", "second_percent": 27, "third": "Te", "third_percent": 25, "fourth": "S", "fourth_percent": 17}, "nominal_atomic_percent": {"Ge": 31.0, "S": 17.0, "Sb": 27.0, "Te": 25.0}, "method": "One cell of this glass, which learned potentials quenched from the melt and DFT then relaxed. One cell's values scatter about the glass's. The melts were cooled under a load, which was chosen to bring six trial glasses near their measured densities. So fast a quench leaves more disorder than a real glass has, and the composition may really crystallise or unmix. The cells were relaxed in r²SCAN+rVV10 at one k-point, without spin, first by VASP and then more tightly by our DFT code, which moved this cell's atoms by up to 0.50 Å. The density, the neighbours, the spectrum and HSE06's levels are our DFT code's, of the cells as it left them. The moduli, the formation energy and any dielectric constant are VASP's, of the cells as VASP had left them. A cell counts as relaxed if no force is over 0.15 eV/Å. A learned potential proposes how the ions follow a strain or a field, and directions in which it slides are pinned. That can leave one cell's modulus a fifth too high. The moduli are Voigt's averages, an upper bound. Neighbours are counted within 0.4 Å of the sum of their covalent radii but not across four-membered rings, and their means are over the atoms. The mean bond length averages each kind of bond's median. The formation energy is from the elements' crystals and molecules, whose runs had their own cutoff and k-meshes, with no correction. The electrons' responses are plain r²SCAN's. The spectrum is our DFT code's, of independent electrons on a 2×2×2 mesh, with the empty bands raised by HSE06's shift. Tauc's line is fitted where α is 100,000 to 400,000 per cm. The index is at 1550 nm, from that spectrum alone. The index leaves out the defects' absorption, below the Tauc gap or under 0.25 eV in r²SCAN. A nearly gapless cell's index can be a fifth from the others'. In plain r²SCAN this cell's gap is 0.38 eV at Γ, but 0.23 eV on the spectrum's mesh, so a gap at Γ overstates its band gap.", "check_against_measurements": {"summary": "Against measurements on chalcogenide films and glasses, this method's mean error, and its root-mean-square error in a change, were: density 3% low and 4% (32 cases, and 1 with no value); Young's modulus 14% low and 20% (32 cases); index 7% high and 11% (18 cases); dielectric constant κ 4% high and 24% (8 cases, and 2 with no value); Tauc gap 22% low and 29% (27 cases). Over amorphous materials of all sorts, they were 1% high and 2% for 50 bond lengths, and 1% high and 13% for 53 coordination numbers. Between like materials the Tauc gap did no better than predicting no change. There were too few cases to judge dielectric constant κ. No formation energy or thermal conductivity was compared. The check didn't have our DFT code's relaxation, spectra and levels, so the errors with those are untested.", "properties": {"density": {"bar": "met", "least_change_taken_as_resolved": "10%"}, "Young's modulus": {"bar": "missed, with an error in a change of 20%, against a bar of 13% and 44% for predicting no change", "least_change_taken_as_resolved": "22%"}, "refractive index": {"bar": "missed, with an error in a change of 11%, against a bar of 3.5% and 22% for predicting no change", "least_change_taken_as_resolved": "13%"}, "mean bond length": {"bar": "missed, with an error in a change of 2.7% among films, against a bar of 2% and 22% for predicting no change", "least_change_taken_as_resolved": "4%"}, "mean coordination number": {"bar": "missed, with an error in a change of 13% (15% among films), against a bar of 10% and 69% for predicting no change", "least_change_taken_as_resolved": "17%"}}, "failed": {"Tauc gap, between like materials": "an error in a change of 29%, against a bar of 9% and 24% for predicting no change"}}, "atoms_in_the_cell": {"Ge": 32, "S": 17, "Sb": 28, "Te": 26}, "density_g_per_cm3": 5.237, "youngs_modulus_gpa": null, "mean_coordination": 2.971, "mean_bond_length_angstrom": 2.647, "formation_energy_ev_per_atom": 0.013, "refractive_index": 4.753, "tauc_gap_ev": 0.358, "bulk_modulus_gpa": null, "shear_modulus_gpa": null, "hse06_gap_between_levels_at_gamma_ev": 0.573, "failures": ["It gave no response to a field. As VASP had left it, its gap in r²SCAN is under 0.25 eV, which is too narrow for a finite field."], "structure_from_the_learned_potential": {"cubic_cell_side_angstrom": 14.372, "positions_angstrom": {"Ge": [[9.691, 1.395, 4.917], [4.554, 6.884, 4.092], [13.281, 13.151, 3.823], [0.61, 9.438, 0.348], [11.512, 3.728, 7.06], [7.722, 8.334, 5.749], [4.965, 3.512, 6.105], [14.038, 13.518, 11.207], [2.436, 0.983, 3.144], [7.413, 0.968, 3.936], [2.542, 5.842, 7.874], [0.696, 11.352, 7.322], [2.196, 13.608, 14.232], [2.823, 5.288, 13.722], [13.033, 0.871, 2.398], [10.655, 5.379, 3.525], [12.064, 4.962, 11.0], [11.234, 2.726, 3.333], [9.726, 6.562, 8.555], [5.699, 0.952, 12.452], [9.168, 9.452, 2.092], [3.115, 6.863, 11.771], [5.96, 13.953, 0.218], [2.322, 1.704, 13.421], [7.674, 11.517, 5.115], [11.273, 7.207, 10.367], [5.239, 4.109, 10.754], [3.178, 10.78, 11.337], [3.065, 8.299, 5.59], [4.236, 9.234, 7.616], [3.863, 7.758, 1.937], [7.025, 6.546, 4.224]], "S": [[11.222, 10.892, 13.336], [6.063, 9.848, 5.348], [1.412, 6.931, 6.187], [10.869, 5.317, 0.087], [2.976, 3.862, 10.629], [4.219, 1.162, 1.554], [12.973, 10.168, 1.45], [1.942, 13.139, 2.211], [3.582, 0.581, 11.701], [4.207, 12.597, 13.829], [0.627, 1.931, 1.853], [8.497, 4.873, 9.387], [6.886, 9.548, 2.195], [2.961, 8.918, 12.733], [12.426, 6.784, 3.053], [0.667, 13.112, 9.144], [5.918, 3.212, 12.753]], "Sb": [[5.921, 2.399, 8.783], [3.764, 10.271, 0.942], [11.254, 13.699, 7.777], [8.772, 4.3, 13.422], [11.132, 8.586, 14.232], [7.006, 12.945, 2.829], [5.148, 6.68, 7.963], [12.804, 9.44, 10.11], [3.066, 1.8, 9.28], [14.287, 4.74, 12.544], [3.958, 11.918, 3.311], [13.122, 10.372, 3.886], [1.484, 6.891, 1.155], [4.93, 3.591, 1.39], [10.336, 10.719, 11.051], [5.231, 11.715, 8.479], [8.657, 6.544, 2.124], [9.886, 3.369, 10.875], [13.86, 0.657, 7.832], [11.734, 1.677, 13.175], [9.436, 12.28, 1.402], [9.648, 1.85, 7.573], [5.604, 6.757, 10.818], [7.66, 3.242, 2.511], [14.263, 5.161, 2.845], [6.353, 9.572, 14.17], [12.815, 3.871, 0.501], [1.149, 6.771, 9.967]], "Te": [[3.594, 4.415, 3.845], [7.784, 12.088, 13.486], [13.584, 7.999, 12.828], [12.473, 13.84, 0.258], [12.509, 10.593, 7.365], [8.988, 1.689, 0.097], [5.302, 0.902, 5.471], [0.716, 13.74, 5.642], [10.772, 13.332, 4.732], [1.983, 9.403, 9.172], [7.873, 12.41, 7.57], [0.122, 1.84, 11.727], [9.318, 7.849, 12.025], [2.091, 3.403, 7.012], [7.568, 4.273, 5.322], [13.322, 4.227, 8.85], [13.151, 2.91, 5.22], [11.367, 13.546, 10.787], [8.177, 8.612, 8.312], [1.713, 10.034, 4.087], [9.754, 9.737, 4.725], [10.97, 6.198, 6.206], [5.956, 10.317, 10.745], [5.352, 6.469, 0.194], [7.064, 0.33, 10.333], [0.684, 11.733, 12.95]]}}, "structure_relaxed_by_dft": {"cubic_cell_side_angstrom": 14.491, "positions_angstrom": {"Ge": [[9.681, 1.418, 5.004], [4.684, 6.905, 4.307], [13.224, 13.569, 3.667], [1.209, 9.32, 14.349], [11.658, 3.802, 7.115], [7.914, 8.39, 5.904], [4.843, 3.495, 6.289], [14.185, 13.712, 11.175], [2.212, 1.008, 3.108], [7.327, 0.877, 4.213], [2.689, 5.948, 7.97], [0.758, 11.084, 6.956], [2.194, 13.708, 14.281], [3.016, 5.304, 13.907], [13.082, 1.184, 2.253], [10.764, 5.504, 3.703], [12.162, 5.014, 11.002], [11.164, 2.858, 3.391], [9.863, 6.626, 8.689], [5.801, 0.876, 12.557], [9.346, 9.346, 2.168], [3.195, 6.861, 11.906], [5.961, 14.078, 0.285], [2.432, 1.689, 13.377], [7.66, 11.544, 5.178], [11.463, 7.308, 10.434], [5.302, 4.073, 10.943], [3.302, 10.951, 11.417], [3.157, 8.477, 5.579], [4.364, 9.246, 7.659], [4.065, 7.721, 2.079], [7.172, 6.588, 4.401]], "S": [[11.372, 11.062, 13.198], [6.165, 9.805, 5.486], [1.563, 7.04, 6.317], [10.915, 5.461, 0.031], [3.035, 3.758, 10.818], [4.147, 1.056, 1.787], [13.282, 10.466, 1.141], [1.667, 13.241, 2.108], [3.717, 0.447, 11.724], [4.2, 12.651, 14.089], [0.66, 2.081, 1.655], [8.607, 4.908, 9.418], [7.071, 9.669, 2.228], [3.138, 8.991, 12.812], [12.497, 6.85, 2.941], [0.544, 13.219, 9.162], [5.915, 3.13, 12.941]], "Sb": [[6.011, 2.47, 8.889], [3.823, 10.223, 1.063], [11.335, 13.867, 7.88], [8.89, 4.325, 13.575], [11.459, 9.0, 0.025], [6.92, 13.054, 2.956], [5.3, 6.723, 8.119], [12.812, 9.653, 9.999], [3.189, 1.734, 9.396], [14.302, 5.068, 12.652], [3.326, 11.859, 3.418], [12.947, 10.878, 3.477], [1.656, 6.947, 1.166], [4.813, 3.487, 1.583], [10.233, 10.658, 11.042], [5.267, 11.708, 8.573], [8.777, 6.626, 2.318], [9.982, 3.458, 10.994], [14.0, 0.578, 7.783], [11.667, 1.552, 13.177], [9.397, 12.758, 1.611], [9.815, 1.893, 7.651], [5.712, 6.727, 10.983], [7.508, 3.103, 2.709], [14.28, 5.199, 2.661], [6.502, 9.739, 14.376], [12.824, 3.963, 0.339], [1.299, 6.891, 10.044]], "Te": [[3.571, 4.469, 3.989], [7.862, 12.265, 13.773], [13.73, 7.874, 12.877], [12.636, 13.994, 0.264], [12.668, 10.351, 7.256], [9.201, 1.654, 0.145], [5.141, 0.883, 5.679], [0.545, 13.606, 5.611], [10.819, 13.504, 4.831], [2.07, 9.51, 9.273], [7.861, 12.435, 7.644], [0.246, 1.735, 11.734], [9.475, 8.024, 12.042], [2.123, 3.473, 7.206], [7.605, 4.204, 5.361], [13.478, 4.153, 8.925], [13.208, 2.99, 5.181], [11.54, 13.778, 10.897], [8.317, 8.683, 8.48], [1.195, 10.01, 4.244], [9.819, 9.889, 4.777], [11.128, 6.311, 6.357], [6.052, 10.493, 10.914], [5.45, 6.387, 0.286], [7.234, 0.462, 10.417], [0.656, 11.939, 12.864]]}}, "structure_as_vasp_had_left_it": {"cubic_cell_side_angstrom": 14.483, "positions_angstrom": {"Ge": [[9.776, 1.312, 4.876], [4.592, 6.93, 4.224], [13.345, 13.294, 3.647], [0.897, 9.508, 0.035], [11.644, 3.719, 7.115], [7.815, 8.412, 5.906], [4.919, 3.529, 6.283], [14.269, 13.692, 11.172], [2.31, 1.043, 3.108], [7.4, 0.959, 4.063], [2.6, 5.924, 8.0], [0.742, 11.315, 7.215], [2.253, 13.736, 14.32], [2.864, 5.38, 13.922], [13.146, 0.974, 2.311], [10.685, 5.415, 3.672], [12.201, 5.007, 11.007], [11.274, 2.771, 3.345], [9.834, 6.606, 8.666], [5.769, 0.938, 12.574], [9.315, 9.576, 2.167], [3.135, 6.924, 11.93], [6.028, 14.045, 0.222], [2.388, 1.757, 13.435], [7.609, 11.615, 5.211], [11.452, 7.279, 10.427], [5.275, 4.113, 10.946], [3.234, 10.913, 11.434], [3.054, 8.366, 5.676], [4.3, 9.32, 7.673], [3.856, 7.737, 2.023], [7.086, 6.617, 4.368]], "S": [[11.25, 11.111, 13.252], [6.083, 9.863, 5.523], [1.415, 6.994, 6.345], [10.912, 5.395, 0.093], [3.011, 3.791, 10.837], [4.221, 1.113, 1.739], [13.22, 10.463, 1.191], [1.88, 13.235, 2.182], [3.675, 0.488, 11.762], [4.257, 12.666, 14.031], [0.661, 1.963, 1.621], [8.617, 4.863, 9.404], [6.996, 9.608, 2.253], [3.031, 9.024, 12.849], [12.503, 6.671, 2.986], [0.665, 13.152, 9.058], [5.885, 3.186, 12.966]], "Sb": [[5.973, 2.466, 8.913], [3.787, 10.275, 1.003], [11.336, 13.724, 7.84], [8.893, 4.332, 13.528], [11.377, 8.912, 14.352], [6.926, 13.138, 2.843], [5.217, 6.763, 8.096], [12.881, 9.578, 10.078], [3.135, 1.747, 9.437], [14.399, 4.793, 12.558], [3.792, 12.004, 3.336], [13.159, 10.528, 3.582], [1.408, 6.983, 1.182], [4.876, 3.549, 1.542], [10.33, 10.718, 11.009], [5.243, 11.806, 8.621], [8.749, 6.708, 2.306], [10.038, 3.42, 10.966], [13.984, 0.525, 7.74], [11.667, 1.568, 13.164], [9.409, 12.63, 1.516], [9.79, 1.801, 7.519], [5.651, 6.78, 10.973], [7.618, 3.261, 2.664], [14.274, 5.001, 2.658], [6.451, 9.618, 14.37], [12.834, 3.885, 0.293], [1.214, 6.901, 10.09]], "Te": [[3.6, 4.444, 3.992], [7.823, 12.176, 13.692], [13.663, 8.039, 12.894], [12.591, 13.932, 0.221], [12.617, 10.573, 7.333], [9.125, 1.69, 0.132], [5.308, 0.92, 5.649], [0.67, 13.675, 5.55], [10.878, 13.368, 4.72], [2.011, 9.526, 9.282], [7.866, 12.444, 7.71], [0.117, 1.945, 11.798], [9.495, 7.985, 12.071], [2.12, 3.449, 7.192], [7.593, 4.285, 5.403], [13.479, 4.21, 8.876], [13.237, 2.885, 5.23], [11.523, 13.695, 10.804], [8.26, 8.661, 8.49], [1.607, 10.09, 4.172], [9.741, 9.915, 4.838], [11.133, 6.215, 6.339], [6.036, 10.472, 10.887], [5.349, 6.441, 0.27], [7.23, 0.507, 10.473], [0.797, 11.876, 12.965]]}}, "notes_on_the_results": {"why_null": "Values of youngs_modulus_gpa, bulk_modulus_gpa and shear_modulus_gpa that aren't known to be sound are left out."}, "run_times": ["melt and quench on a learned NEP in LAMMPS, and an anneal on PET-MAD-S 1.6, 6 runs (97 to 103 atoms): 999 to 1,129 s each on 4 vCPUs (AMD EPYC).", "r²SCAN+rVV10 relaxation in our DFT code, 6 runs (97 to 103 atoms): 50 to 182 s each on 8 vCPUs (AMD EPYC).", "r²SCAN optical spectrum and HSE06 levels in our DFT code, 6 runs (97 to 103 atoms): 113 to 173 s each on 16 vCPUs (AMD EPYC)."]}